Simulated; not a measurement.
{"material": "amorphous Hf₅₁La₂₉Sc₂₀ oxynitride with 19% N", "nominal_atomic_percent": {"Hf": 19.59, "La": 11.14, "N": 11.7, "O": 49.88, "Sc": 7.68}, "how_its_cells_were_made": "The learned potential PET-MAD-S 1.6 cooled 6 melts of about 100 atoms (starting temperature 4300 to 4500 K) at 94 to 300 K/ps, with its pressure corrected to DFT's, to 45% of their starting temperature, and then to 300 K in a few ps. VASP, in r²SCAN+rVV10 without spin, then relaxed each glass's atoms and volume at 0 K. Springs kept the hot anions from pairing. So fast a quench leaves more disorder than a real glass has, and the composition may really crystallise or unmix.", "cell": "Number 6 of 6. One cell's values scatter about the glass's.", "atoms_in_the_cell": {"Hf": 20, "La": 10, "N": 12, "O": 49, "Sc": 8}, "structure": {"method": "A learned potential's quench, last relaxed in r²SCAN+rVV10 by our DFT code.", "cubic_cell_side_angstrom": 11.038, "positions_angstrom": {"Hf": [[3.0, 8.75, 9.87], [1.47, 1.33, 4.02], [4.65, 1.81, 3.06], [2.81, 3.48, 6.14], [0.0, 8.59, 7.83], [3.0, 8.5, 6.43], [7.82, 7.23, 6.7], [3.25, 9.71, 3.19], [10.04, 3.28, 5.02], [1.23, 0.47, 7.16], [2.27, 0.89, 0.83], [5.81, 0.07, 0.55], [9.89, 2.62, 1.01], [0.07, 5.59, 7.21], [8.82, 10.95, 6.14], [6.44, 3.39, 6.33], [8.96, 2.47, 8.13], [4.07, 0.58, 6.03], [3.07, 6.77, 1.31], [4.68, 2.23, 8.71]], "La": [[5.29, 5.76, 3.99], [1.35, 3.2, 9.44], [0.17, 9.09, 0.97], [5.09, 5.86, 8.53], [6.22, 9.14, 4.72], [6.14, 7.61, 0.67], [9.11, 6.29, 3.04], [8.82, 6.7, 9.81], [8.74, 10.76, 2.59], [6.36, 10.01, 8.37]], "N": [[4.24, 8.17, 2.25], [1.2, 7.31, 6.57], [3.38, 2.03, 4.74], [1.56, 10.74, 2.6], [2.97, 1.51, 7.66], [7.67, 9.29, 6.6], [2.86, 2.44, 2.19], [1.66, 7.62, 11.0], [2.24, 10.61, 5.52], [9.62, 7.01, 7.55], [10.63, 10.06, 6.61], [4.6, 3.76, 7.11]], "O": [[4.8, 9.69, 10.33], [1.35, 6.26, 2.49], [9.84, 0.32, 0.61], [4.11, 0.15, 1.63], [6.85, 7.56, 8.52], [4.74, 9.78, 6.67], [6.88, 6.33, 2.36], [10.88, 5.33, 9.42], [10.88, 5.25, 5.11], [4.22, 6.94, 10.66], [6.95, 5.52, 10.31], [0.71, 2.05, 0.33], [2.73, 4.88, 4.67], [3.65, 7.73, 8.2], [4.39, 7.45, 5.39], [4.7, 10.9, 4.09], [1.78, 4.51, 7.56], [10.16, 8.69, 3.28], [7.23, 9.73, 0.72], [3.91, 5.15, 2.14], [7.63, 7.23, 4.7], [4.93, 3.89, 9.9], [7.66, 10.91, 4.53], [10.0, 3.85, 7.1], [0.45, 3.0, 3.58], [1.84, 9.58, 8.17], [9.15, 1.99, 2.75], [6.72, 5.38, 6.47], [5.92, 3.13, 4.31], [3.3, 2.0, 10.4], [9.06, 2.5, 10.14], [9.85, 7.04, 0.8], [6.61, 0.95, 2.24], [8.51, 4.19, 4.14], [10.8, 4.36, 1.45], [8.53, 2.07, 6.08], [6.08, 1.26, 10.01], [10.51, 0.39, 4.42], [5.73, 1.29, 7.11], [2.1, 8.37, 4.24], [8.45, 0.44, 8.2], [10.14, 9.18, 9.62], [8.18, 3.8, 1.14], [5.61, 3.07, 1.52], [10.96, 1.38, 8.53], [7.18, 3.32, 8.33], [1.91, 10.31, 10.73], [0.87, 2.15, 5.96], [2.17, 4.7, 0.28]], "Sc": [[3.94, 3.66, 0.65], [7.4, 2.98, 2.78], [0.36, 9.6, 4.59], [1.51, 6.43, 4.56], [9.84, 0.13, 9.72], [1.66, 4.16, 2.43], [6.95, 3.56, 10.61], [0.46, 5.87, 0.26]]}}, "density": {"method": "The volume that VASP's r²SCAN+rVV10 gave after the learned potential's quench.", "known_error": "It was 4% from the measured density (root mean square) in 45 oxide glasses and dense films.", "g_per_cm3": 7.74}, "thermal_conductivity": {"method": "Calculated by the harmonic theory of Allen and Feldman, in r²SCAN+rVV10 without spin, by our plane-wave PAW DFT code. That relaxed the cell's atoms again at its volume, to 0.003 eV/Å, and found its force constants by perturbation theory, at 500 eV and Γ. They were interpolated to 4×4×4 wavevectors, with the long-ranged forces of the Born charges. A mode's diffusivity sums its couplings to the others by the heat flux, and we gave that sum's delta function a Gaussian's standard deviation of 1 meV, which is four spacings of the lower half of the modes. The modes have Bose–Einstein statistics, and the structure is frozen at every temperature. Anharmonicity, the long free paths of sound waves, any electrons' heat and a film's interfaces are left out.", "known_error": "It usually reads low, and it failed its check on films. For about 55 bulk oxide glasses at room temperature, it gave a median 0.8 of the measured value, and 0.65 to 1.1 for eight in ten. About a quarter of those were measured as diffusivities, which we multiplied by our own heat capacities. For 19 oxide and nitride films the median was 0.8 too, but that range was 0.5 to 1.6, and it predicted the changes between one laboratory's films no better than assuming none. In–Zn and In–Ga–Zn oxides read 0.45 to 0.75, and no oxide of Hf or Zr could be checked. Other temperatures are nearly unchecked, and the cold values can be much lower still, as Si₃N₄'s was at 100 K.", "at_300_k_w_per_m_k": 0.782, "along_x_y_and_z_at_300_k_w_per_m_k": [0.769, 0.787, 0.791], "by_temperature_w_per_m_k": {"100 K": 0.408, "150 K": 0.552, "200 K": 0.657, "250 K": 0.731, "300 K": 0.782, "400 K": 0.845, "500 K": 0.879, "600 K": 0.899}}, "dielectric_response": {"method": "Perturbation theory in r²SCAN+rVV10 by our DFT code, on a shifted 2×2×2 mesh, with the ions' part from the harmonic modes at Γ. One soft mode can dominate that part in a cell.", "known_error": "These weren't themselves checked against measurements. In 356 oxide cells both constants were a median 2% above those of a method in VASP, whose static constant erred by about 25% against measured oxides. That one was 1.6 to 1.8 times too high for five of nine films with much La or Zr, and only 0.4 to 0.6 of the four highest measured constants, those of Nb₂O₅, SrTa₂O₆, LaLuO₃ and a bismuth borate.", "electronic_dielectric_constant": 4.94, "static_dielectric_constant": 25.3, "mean_born_charges_e": {"Hf": 4.73, "La": 4.25, "N": -3.16, "O": -2.64, "Sc": 3.76}}, "notes_on_the_results": {"remarks": ["2 of the 6 melts showed Bragg peaks at first, and ended amorphous only when cooled again, faster."]}, "run_times": ["r²SCAN+rVV10 relaxation, perturbation theory with a field and Allen–Feldman sums in our DFT code (99 atoms): 787 s on 16 vCPUs (AMD EPYC)."]}